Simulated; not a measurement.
{"series": "Knocking Hf, kicked with one shared ligand, off bare monoclinic HfO₂(-111), along the normal, after a modification (O replaced by 2 F)", "what_changes": "the coverage, and with it the site", "about": "These values are gathered from the members' own records, and the series may have further members that aren't given here. A pair of members is compared in the methods that have both. The methods disagree on it if two put it in opposite orders, each by more than any stated margin, and it's otherwise too close to tell if one is within that margin. Signs are counted likewise. A percentage is null where the mean size is within the margin. Agreement between methods doesn't show that they're right.", "quantities": [{"quantity": "the least kick that takes it off, in eV", "methods_and_checks": ["Molecular dynamics in r²SCAN in VASP, on few k-points, with each threshold found to within 3%. Where surfaces are compared, each has one site, chosen for its few bonds to the host, and beside a foreign atom if any is. It needn't be the easiest site. A group's atoms all get the same velocity, and the threshold for a recoil of just one of them could be quite different. A sample was searched again in other functionals. Three thresholds in r²SCAN were checked against electron-beam damage. A threshold's largest part is the energy to free an atom, which was checked by 24 elements' cohesive energies, without zero-point or spin–orbit terms. In r²SCAN those are a mean of 0.36 eV (6%) off, and the differences between elements 0.51 eV (25%), of which 94% have the right sign. The three thresholds meet the marks that were set beforehand, and those differences miss theirs, of 20%. Neither check has a surface of this sort, so it's unchecked."], "members": [{"member": "1 in the cell, or 0.8 per nm²: HfF from atom 98, with 7 bonds to F, Hf and O", "note": "HfF₂O leaves. After a weaker kick it comes back while moving fast sideways, and might then bounce off. Its own record lists doubts.", "r²SCAN": 18.4}, {"member": "4 in the cell, or 3.1 per nm²: HfF from atom 98, with 7 bonds to F, Hf and O", "note": "HfF₂O leaves. Its own record lists doubts.", "r²SCAN": 16.1}, {"member": "14 in the cell, or 10.7 per nm²: HfF from atom 76, with 8 bonds to F, Hf and O", "note": "HfF₄ leaves. Its own record lists doubts.", "r²SCAN": 18.3}]}, {"quantity": "the frozen removal energy, in eV", "methods_and_checks": ["In VASP, on few k-points. The energy to take the kicked atoms far away with every atom frozen, theirs and the slab's, as single points on the r²SCAN structure. The slab and the free atoms are each neutral, and each the lowest that a few starting spins led to. The other methods start from r²SCAN's electronic states, and only rVV10 has long-range dispersion. Nothing relaxes, so it's more than a desorption energy. It can't be measured."], "members": [{"member": "1 in the cell, or 0.8 per nm²: HfF from atom 98, with 7 bonds to F, Hf and O", "note": "Its own record lists doubts.", "r²SCAN": 21.86, "r²SCAN+rVV10": 22.27, "PBEsol": 21.65, "RPBE": 19.09, "HSE06": 21.83}, {"member": "4 in the cell, or 3.1 per nm²: HfF from atom 98, with 7 bonds to F, Hf and O", "note": "Its own record lists doubts.", "r²SCAN": 21.93, "r²SCAN+rVV10": 22.34, "PBEsol": 21.47, "RPBE": 19.07, "HSE06": 21.79}, {"member": "14 in the cell, or 10.7 per nm²: HfF from atom 76, with 8 bonds to F, Hf and O", "note": "Its own record lists doubts.", "r²SCAN": 23.1, "r²SCAN+rVV10": 23.55, "PBEsol": 22.31, "RPBE": 19.66, "HSE06": 23.52}], "agreement": {"margin": 0.1, "all methods": {"on_each_member's_sign": {"agree": 3, "disagree": 0}, "on_each_pair's_order": {"agree": 2, "disagree": 0, "too_close_to_tell": 1}}, "r²SCAN+rVV10 against r²SCAN": {"on_each_member's_sign": {"agree": 3, "disagree": 0}, "on_each_pair's_order": {"agree": 2, "disagree": 0, "too_close_to_tell": 1}, "mean_difference": 0.423, "mean_absolute_difference_as_percent_of_the_mean_size": 1.9, "mean_absolute_difference_in_changes_between_members_as_percent_of_their_mean_size": 3.2}, "PBEsol against r²SCAN": {"on_each_member's_sign": {"agree": 3, "disagree": 0}, "on_each_pair's_order": {"agree": 2, "disagree": 0, "too_close_to_tell": 1}, "mean_difference": -0.487, "mean_absolute_difference_as_percent_of_the_mean_size": 2.2, "mean_absolute_difference_in_changes_between_members_as_percent_of_their_mean_size": 46.8}, "RPBE against r²SCAN": {"on_each_member's_sign": {"agree": 3, "disagree": 0}, "on_each_pair's_order": {"agree": 2, "disagree": 0, "too_close_to_tell": 1}, "mean_difference": -3.02, "mean_absolute_difference_as_percent_of_the_mean_size": 13.6, "mean_absolute_difference_in_changes_between_members_as_percent_of_their_mean_size": 54.0}, "HSE06 against r²SCAN": {"on_each_member's_sign": {"agree": 3, "disagree": 0}, "on_each_pair's_order": {"agree": 2, "disagree": 0, "too_close_to_tell": 1}, "mean_difference": 0.0833, "mean_absolute_difference_as_percent_of_the_mean_size": 0.9, "mean_absolute_difference_in_changes_between_members_as_percent_of_their_mean_size": 45.2}}}]}